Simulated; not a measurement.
{"formula": "LaNiO3", "space_group": "R-3c", "property": "lattice thermal conductivity", "of": {"temperature_K": 600}, "method": {"name": "the phonons' Boltzmann equation with three-phonon, four-phonon and isotope scattering but none by electrons or spins, and wave-like tunnelling between branches, on forces from r²SCAN+U", "program": "The DFT code, phono3py 4.13 and FourPhonon 1.3, with our own scripts for the force constants", "known_error": "In our tests near 300 K, some in PBEsol, crystals that were too anharmonic for this method or had imaginary modes came out at 0.3 to 4 times the measured value."}, "notes": ["The supercells' electrons are smeared by 0.2 eV, which weakens any anomaly that comes from the Fermi surface.", "Wavevectors q are in the reciprocal axes of the conventional cell.", "The remaining notes are on the crystal's structure and ground state.", "r²SCAN+U can choose the wrong magnetic order, or give one to a crystal that really has none."], "caution": "Some of these results are doubtful; see the notes after them.", "values": {"conductivity_W_per_m_K": null}, "structure": {"cell": {"a": 5.484, "c": 13.115}, "sites": [["La", "6a", 0, 0, 0.25], ["Ni", "6b", 0, 0, 0], ["O", "18e", 0.446, 0, 0.25]], "relaxed_in": "r²SCAN+U (U = 2.4 eV on Ni)", "starting_structure": "a measured one from the Crystallography Open Database"}, "ground_state": {"method": "r²SCAN+U", "program": "dft", "energy_above_hull_meV_per_atom": 0, "magnetic_order": "ferromagnetic"}, "notes_on_the_results": {"notes": ["The conductivity isn't settled, since at 600 K the calculated widths of its phonons are on average 8.6% of their frequencies, and we trust this perturbation theory only up to 8%. The fitted force constants give no imaginary phonon.", "The solution itself came to 2.16 W/(m K), as a mean over directions. That and the figures below may be far off, and count as no values. In our tests, crystals that were too anharmonic mostly came out at 0.4 to 0.9 times their measured conductivities, but CuI at 4 times. The force constants were fitted to the forces in 94 randomly displaced supercells, without the long-range forces of Born charges, which need a gap.", "By direction, the solution came to 2.02 W/(m K) in the plane of a and b, and 2.45 along c.", "The forces are those of its ferromagnetic order at 0 K. Heat that the spins carry is left out, and so is their scattering of phonons. In r²SCAN+U the crystal has no gap, or one of under 0.1 eV. Heat that electrons carry, which is most of a good metal's, is left out, and so is their scattering of phonons. In our test, InAs, InSb and black phosphorus, whose calculated gaps are under 0.1 eV, came within 13% of their measured conductivities. Cu, TiC and θ-TaN came within 15% of the lattice's part in published calculations that have that scattering, but W was 4 times as high. Al was about 2 to 3.5 times as high as published even without it.", "The heat capacity is 3.46 MJ/(m³ K). In displacements as large as classical thermal motion's, the cubic forces are 27% of the harmonic ones. The strongest bonds set that figure, which says little of a loosely held atom. Over all the modes, most of which carry little heat, the phonons' widths are on average 8.6% of their frequencies. Four-phonon collisions make 19% of the scattering of those that carry the heat.", "Half of the heat is carried by phonons below 196 cm⁻¹, and nine tenths below 483, in a spectrum that reaches 572. Half is carried by free paths of over 0.82 nm, in modes that hold 11% of the heat capacity. Half is carried by phonons that are faster than 2.9 km/s, and half by those that live longer than 0.34 ps. These medians follow whichever modes still carry the heat, so more scattering can raise them.", "By frequency, in steps of 100 cm⁻¹ from zero, the shares of the heat are 38, 12, 13, 7, 22 and 7%. By branch, counted from the lowest at each wavevector, the first 6 carry 15, 15, 10, 2, 1 and 1%, and the other 24 together 56%.", "These are the 8 modes with the largest shares of the heat on this mesh of 1,215 wavevectors, each with its number of equivalent wavevectors, its frequency, speed and lifetime, and their joint share: branch 1 at q = (1/9, 0, 0), ×6, 22 cm⁻¹, 3.0 km/s, 8.0 ps, 1.9%; branch 1 at q = (0, 1/9, 1/5), ×6, 30 cm⁻¹, 3.3 km/s, 7.3 ps, 1.7%; branch 3 at q = (1/9, 0, 1/5), ×6, 58 cm⁻¹, 5.7 km/s, 2.1 ps, 1.5%; branch 3 at q = (0, 0, 1/5), ×2, 33 cm⁻¹, 6.3 km/s, 6.4 ps, 1.4%; branch 2 at q = (1/9, 0, 0), ×6, 28 cm⁻¹, 3.5 km/s, 4.0 ps, 1.3%; branch 2 at q = (0, 1/9, 1/5), ×6, 31 cm⁻¹, 3.2 km/s, 4.8 ps, 1.1%; branch 2 at q = (1/9, 0, 1/5), ×6, 31 cm⁻¹, 3.2 km/s, 4.7 ps, 1.0%; branch 3 at q = (1/9, 0, 0), ×6, 45 cm⁻¹, 5.2 km/s, 1.3 ps, 0.9%. The modes nearest Γ also stand for the longer waves that the mesh misses, so their shares, and those of the lowest frequencies, depend on the mesh. The four-phonon rates are sampled at random, so the lifetime and share of a mode that is scattered mostly that way can be far off.", "It would be 20% higher without four-phonon scattering, the same with one isotope of each element, and 4% lower by relaxation times, which treat every collision as resisting the flow. Tunnelling between modes gives 32% of it, or 0.69 W/(m K), which is left out of the shares of the heat above. Tunnelling isn't calculated again for any figure in grains, with one isotope or without four-phonon scattering. Our own correction for the longest sound waves, which phono3py's mesh samples poorly, gives 4% of the conductivity. In grains of 100 nm, whose walls scatter every phonon, it is 2.10 W/(m K), or 97% as much.", "At 600 K its phonons are strongly damped. Heat then also shifts their frequencies, which is left out, and can change the value by a third or more.", "A separate calculation of its harmonic spectrum, by frozen waves, found no imaginary mode at its own wavevectors.", "The remaining notes are on the crystal's structure and ground state.", "The Ni ions lie on a symmetry axis and, by a rough count from the net moment, may have their d level partly filled, and no run started from a Jahn–Teller distortion that alternates from ion to ion. So r²SCAN+U could have missed a gap that needs such a distortion, or an order of the orbitals or charges.", "The crystal comes out as a metal with its U, which suits insulators: a U favours moments, and an order of charges or orbitals that would open a gap can be missed."]}, "run_times": {"this_property": ["Drawing of randomly displaced supercells: 2 s on 4 vCPUs (Intel Xeon).", "r²SCAN+U single point, 100 runs (spin-polarised): from 54 s (30 atoms, 50 k-points) to 11 min (50 atoms, 98 k-points) on 16 vCPUs, summing to 4.4 h.", "phono3py and FourPhonon, phonon Boltzmann transport with three-phonon scattering and randomly sampled four-phonon processes, after a fit of force constants to given forces (10 atoms, 1,215 three-phonon q-points): 2.4 min on 16 vCPUs (AMD EPYC).", "Together these used 72 vCPU-hours."]}}